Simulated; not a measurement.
{"formula": "Sr12Bi4PN3", "space_group": "Im-3m", "property": "relaxed structure and formation energy", "method": {"name": "r²SCAN+rVV10", "program": "our DFT code", "known_error": "On compounds with a large volume per atom in our tests, it missed measured formation enthalpies by 0.06 eV per atom and volumes by 1.7% on average."}, "notes": ["A learned potential took the relaxation's first steps, and DFT finished it. No distortion of lower symmetry was looked for, except any that an order of spins or orbitals brings, so the crystal may be unstable against one.", "The values with spin–orbit coupling rest on a further run, with no atom moved. All the others leave it out. In our tests on six compounds, our DFT code and VASP differed by 0.01 eV per atom on average in the coupling's effect on the formation energy.", "The hull is built from a list of measured and predicted phases of these elements, in the same method. Most of those were relaxed by a learned potential and then loosely by DFT, which in a few left the potential's cell as it was.", "Without spin–orbit coupling, which lowers free atoms of Tl, Pb, Bi and Po, the cohesive energy is too high.", "A label such as Sr1 counts that element's sites, in the structure's order.", "Our list of phases has no other structure of this formula, so none was compared.", "Its two gaps alone don't show whether spin–orbit coupling has inverted the bands.", "Without spin–orbit coupling, the gap in r²SCAN+rVV10 of a compound of Pb, Bi or Po can be far wider than the real one, as it is in PbTe and Bi₂Te₃.", "With spin–orbit coupling a gap in r²SCAN+rVV10 is usually too narrow, unless the bands are inverted, so it needn't be nearer the real one than the gap without."], "caution": "Some of these results are doubtful; see the notes after them.", "structure": {"cell": {"a": 10.656}, "sites": [["Sr", "12d", 0.25, 0, 0.5], ["Sr", "12e", 0.2653, 0, 0], ["Bi", "8c", 0.25, 0.25, 0.25], ["P", "2a", 0, 0, 0], ["N", "6b", 0, 0.5, 0.5]], "relaxed_in": "r²SCAN+rVV10", "before_relaxation": {"source": "a calculated one from the Alexandria database", "space_group": "Im-3m", "cell": {"a": 10.774}, "sites": [["Sr", "12d", 0.25, 0, 0.5], ["Sr", "12e", 0.265, 0, 0], ["Bi", "8c", 0.25, 0.25, 0.25], ["P", "2a", 0, 0, 0], ["N", "6b", 0, 0.5, 0.5]]}}, "values": {"formation_energy_eV_per_atom": -1.099, "energy_above_hull_meV_per_atom": 39, "cohesive_energy_eV_per_atom": 3.67, "band_gap_eV": 0.59, "density_g_per_cm3": 5.38, "volume_Å3_per_atom": 30.25, "magnetic_order": "none", "formation_energy_with_spin_orbit_eV_per_atom": -1.083, "band_gap_with_spin_orbit_eV": 0.34, "dimensions_of_bonding": 3, "is_polar": false, "nearest_neighbours_Å": {"Sr–N": 2.5, "Sr–P": 2.83, "Sr–Bi": 3.77}, "neighbours": {"Sr1": "2 N at 2.66 Å (180° apart), 8 Sr (4 at 3.65 and 4 at 3.77 Å) and 4 Bi at 3.77 Å", "Sr2": "1 N at 2.50 Å, 1 P at 2.83 Å (N–Sr–P 180°), 4 Sr at 3.65 Å and 4 Bi at 3.77 Å", "Bi": "12 Sr at 3.77 Å [cuboctahedron]", "P": "6 Sr at 2.83 Å [PSr₆ octahedron]", "N": "6 Sr (2 at 2.50 and 4 at 2.66 Å) [NSr₆ octahedron]"}, "lowest_mixture_of_other_formulas": [{"formula": "Sr3BiN", "space_group": "Pm-3m", "share_of_atoms": 0.75, "formation_energy_eV_per_atom": -1.11, "structure_is_from": "the Materials Project"}, {"formula": "Sr3BiP", "space_group": "Pnma", "share_of_atoms": 0.25, "formation_energy_eV_per_atom": -1.222, "structure_is_by_analogy": true}], "energy_above_that_mixture_meV_per_atom": 39}, "notes_on_the_results": {"notes": ["The formation energy is relative to fcc Sr (ferromagnetic in r²SCAN+rVV10, unlike the real metal; the moments lower it by about 8 meV per atom), rhombohedral Bi, black P (measured enthalpies start from red P or else from white P, which lies higher) and N₂ molecules.", "No moments survive from a start with parallel spins.", "Whether the band gap is direct is left open, since the calculated cell is nearly 4 copies of a smaller one, whose bands it folds together."]}, "run_times": {"relaxation_and_ground_state": ["The learned potential PET-MAD, first guess at the structure, which DFT may not use (20 atoms): 12 s on 4 vCPUs (AMD EPYC).", "Our DFT code, r²SCAN+rVV10 single point, 3 runs (20 atoms): from 30 s (3×3×3 k-mesh) to 53 s (3×3×3 k-mesh, spin-polarised) on 4 vCPUs (Intel Xeon), summing to 2.1 min.", "Our DFT code, r²SCAN+rVV10 relaxation (20 atoms, 32 k-points, 6 steps): 39 s on 16 vCPUs (Intel Xeon).", "Our DFT code, r²SCAN+rVV10 single point with band energies (20 atoms, 32 k-points, bands at 19 k-points): 21 s on 16 vCPUs (Intel Xeon).", "Our DFT code, r²SCAN+rVV10 single point with band energies (20 atoms, 32 k-points, bands at 2 k-points): 38 s on 4 vCPUs (Intel Xeon).", "Our DFT code, r²SCAN+rVV10+SOC single point with band energies, 2 runs (20 atoms, 3×3×3 k-mesh): 3.1 min (bands at 6 k-points) and 4.0 min (with a search for the band edges) on 16 vCPUs (Intel Xeon).", "Together these used 2.4 vCPU-hours."]}}